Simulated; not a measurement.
{"material": "amorphous SiO₂/largely crystalline HfO₂ with an oxide layer of 75% Sr and 25% Li", "family": "dipole layers between amorphous silica and largely crystalline hafnia", "design": {"dopant": "Sr", "codopant": "Li", "share": 25}, "added_cations_1e14_per_cm2": {"Li": 1.81, "Sr": 5.44}, "method": "Learned potentials made this structure. NEP89 quenched the two films, and PET-MAD relaxed them, and then, with every mass set to 25 u, melted the middle of the stack at 5000 K, held it at 3200 K for 4.5 ps, cooled it to 1400 K in 9 ps and then to 100 K, and relaxed it. r²SCAN at 500 eV (PAW, Γ point, dipole correction) then relaxed it for up to 12 steps, towards 0.12 eV/Å. Atoms tagged 0 stayed where the potentials put them, and those tagged 2 moved as one body. The undoped stacks' and crystalline oxides' values were calculated beforehand in the DFT code, with the same PAW files. A threshold shift is the vacuum step of a blank, which is the same stack with a layer of HfO₂, less this stack's.", "check_against_measurements": "This method missed its check: for six elements, differences between mean shifts were 0.32 V off, where 0.25 was allowed and predicting no change gives 0.44. That supports a large change's direction, and not its size. The other quantities are unchecked. No measured shift was compared for Li. Measured with Sr alone, in other stacks: the most negative of five caps of unknown dose (Kirsch et al., Applied Physics Letters, 2008), whose shifts were 0.25 to 0.6 V in size (Sivasubramani et al., VLSI Symposium 2007).", "limits": "There is no silicon channel, gate metal or fixed charge, and the layer was put at the interface by hand. The potentials have no explicit long-range electrostatics. PET-MAD's energies favour large dipoles more than r²SCAN's do, so it probably exaggerates differences between layers. The slab's free faces can set its gap. The melt's height is fixed by an assumed volume for each oxide, which the added thickness mostly repeats.", "note": "This is one small glass. Its step scatters from glass to glass by 0.6 to 1.2 V, depending on the layer, so only the mean of many is a prediction. A state's shares are as the DFT code divides it among the atoms, and another division would give other shares.", "zero_of_the_shifts": "The blank only adds HfO₂ to HfO₂, which should shift nothing, yet its vacuum step lies 0.26 ± 0.05 V from that of the stack with no layer, for an unknown cause. So the zero of these shifts is unsure by about that much, and those from the blank were mostly more negative than the measured ones.", "threshold_shift_of_all_cells_V": {"mean": -1.219, "standard_error": 0.075, "cells": 128, "mean_from_the_stack_with_no_layer": -0.954}, "r2SCAN": {"vacuum_step_hafnia_less_silica_eV": 0.346, "slab_gap_eV": 3.711, "highest_filled_state_shares": {"Si": 0.0, "O": 0.93, "Hf": 0.04, "Sr": 0.01, "Li": 0.02}, "lowest_empty_state_shares": {"Si": 0.18, "O": 0.71, "Hf": 0.02, "Sr": 0.09, "Li": 0.0}, "threshold_shift_V": -2.651, "largest_force_left_eV_per_angstrom": 0.072, "dopants": {"Li": {"effective_coordination_number": 2.79, "oxygen_bond_angstrom": 1.872, "share_of_its_oxygens_on_Si": 0.17, "share_of_its_oxygens_on_Hf": 0.83}, "Sr": {"effective_coordination_number": 4.53, "oxygen_bond_angstrom": 2.483, "share_of_its_oxygens_on_Si": 0.55, "share_of_its_oxygens_on_Hf": 0.5}}, "Si_O_Si_bridges": 44, "oxygens_on_one_Si": 8, "O_O_bonds": 0}, "structure_from_the_learned_potentials": {"cell_angstrom": [10.5, 10.5, 29.0], "elements": "Si O Si Si Si O O Si O O Si O O O O O Si O Si O O O O Si O Si Si O O O O Si O O O Si Si Si O O O Si Si Si Si O Si O O O O O O Si O O Si O O O O O O O O O Si O O Si O O Hf Hf O O O O Hf O Hf O O O O O O O Hf O O O O Hf Hf O O O Hf Hf O O Hf Hf O O O Hf O O O O O O O Hf Hf O Hf O O O O O O O O Hf O Hf O Hf Hf O O Hf O Hf O Hf O Hf Hf O Sr Sr O O O O Sr Li Li Sr O O Sr Sr O", "tags": "000101000001100001110101011000110100001110110110101011000011010011101011212221211122111211212222122122212211221122212211112211121211211221221111111111111111111", "positions_angstrom": [[4.517, 4.554, 6.339], [3.075, 4.313, 7.032], [4.161, 9.939, 6.356], [6.499, 9.782, 12.438], [8.043, 7.101, 6.422], [4.321, 0.653, 10.38], [4.951, 3.144, 5.683], [3.866, 0.668, 8.837], [1.1, 3.578, 8.699], [8.564, 9.489, 8.788], [5.426, 1.963, 6.7], [8.765, 1.187, 10.835], [8.624, 2.768, 12.99], [9.339, 2.092, 8.427], [1.422, 2.11, 6.592], [8.844, 5.83, 5.825], [1.598, 0.598, 7.173], [4.889, 9.375, 12.198], [3.68, 10.294, 11.662], [7.418, 9.55, 11.061], [9.036, 8.365, 6.484], [1.637, 1.664, 14.727], [6.899, 2.22, 7.265], [7.233, 6.933, 13.08], [2.257, 0.732, 8.651], [5.116, 5.537, 11.329], [8.765, 10.1, 10.327], [7.51, 6.721, 7.919], [4.508, 1.939, 8.054], [8.569, 0.456, 6.53], [0.497, 7.767, 12.008], [0.894, 9.262, 11.756], [5.689, 4.797, 7.446], [2.499, 3.853, 13.681], [2.621, 10.382, 6.137], [6.006, 6.187, 8.218], [9.541, 4.578, 6.541], [8.461, 1.982, 7.046], [5.953, 6.696, 12.119], [5.492, 5.908, 9.748], [10.292, 9.742, 10.683], [9.264, 9.726, 7.32], [2.086, 3.276, 15.181], [10.238, 6.671, 12.931], [1.624, 3.633, 7.146], [2.414, 9.415, 11.164], [1.563, 1.149, 13.18], [5.227, 0.574, 5.885], [5.696, 4.106, 11.77], [0.638, 4.596, 6.282], [0.584, 1.997, 12.205], [5.017, 7.252, 7.497], [0.837, 5.469, 12.731], [2.468, 5.397, 13.093], [9.304, 4.631, 8.174], [4.519, 5.859, 5.348], [5.155, 7.275, 5.871], [0.322, 10.137, 7.365], [6.937, 6.244, 14.503], [6.464, 0.812, 12.833], [6.736, 7.377, 5.487], [8.664, 6.5, 12.386], [4.384, 8.617, 5.45], [4.37, 9.854, 7.996], [3.091, 0.951, 12.639], [9.685, 3.54, 10.62], [9.551, 2.374, 11.778], [8.979, 3.137, 6.024], [3.521, 5.59, 11.804], [10.008, 3.449, 9.059], [0.735, 3.818, 15.91], [7.104, 8.581, 13.409], [3.764, 2.841, 22.132], [2.035, 6.469, 19.487], [9.007, 1.43, 21.646], [3.766, 1.468, 23.606], [2.016, 3.959, 21.829], [7.026, 2.637, 16.248], [0.265, 2.844, 22.127], [5.007, 2.146, 17.841], [5.318, 1.275, 19.603], [9.28, 2.359, 17.892], [5.512, 1.43, 21.646], [3.761, 6.728, 23.577], [4.254, 9.835, 16.251], [0.303, 7.837, 19.987], [2.065, 10.281, 17.999], [2.019, 9.215, 21.818], [5.569, 6.372, 19.371], [2.084, 7.792, 17.902], [7.264, 4.289, 23.65], [2.004, 5.082, 17.891], [3.76, 4.286, 23.652], [0.267, 8.099, 22.098], [5.512, 5.437, 23.216], [9.012, 3.956, 21.835], [0.353, 0.103, 19.818], [3.77, 9.525, 23.636], [9.017, 0.174, 23.224], [0.177, 9.193, 18.269], [5.512, 3.956, 21.84], [0.266, 4.289, 23.645], [7.267, 8.095, 22.102], [3.7, 3.817, 18.094], [0.263, 6.728, 23.57], [5.51, 6.684, 21.624], [3.764, 2.63, 19.985], [9.007, 6.421, 19.414], [5.521, 9.213, 21.821], [2.016, 6.688, 21.62], [8.767, 10.095, 18.571], [5.576, 4.751, 17.803], [7.261, 1.471, 23.607], [0.268, 9.526, 23.636], [0.266, 1.47, 23.597], [9.17, 1.229, 19.548], [3.768, 8.096, 22.099], [7.261, 6.729, 23.578], [7.361, 3.71, 18.015], [3.762, 7.848, 19.967], [7.297, 5.206, 19.572], [7.233, 2.305, 19.717], [9.008, 6.685, 21.62], [7.271, 9.526, 23.641], [3.8, 5.32, 19.596], [0.246, 5.304, 19.641], [5.862, 10.276, 18.336], [2.015, 5.437, 23.208], [7.259, 7.722, 19.937], [7.261, 2.842, 22.133], [0.266, 2.636, 19.991], [5.752, 0.674, 16.518], [9.014, 5.436, 23.21], [10.468, 9.811, 16.36], [9.484, 7.519, 17.791], [5.519, 0.174, 23.225], [2.02, 1.432, 21.644], [0.321, 3.82, 18.204], [9.016, 9.214, 21.818], [2.019, 0.174, 23.222], [2.86, 6.42, 14.284], [2.036, 1.176, 19.529], [3.778, 9.079, 18.275], [5.186, 7.571, 17.76], [8.527, 8.343, 15.758], [6.67, 3.73, 14.1], [9.007, 4.867, 17.749], [3.436, 3.449, 16.032], [1.965, 2.522, 18.066], [7.302, 10.368, 15.783], [9.21, 1.399, 15.655], [7.251, 9.097, 18.745], [1.74, 0.053, 16.173], [6.412, 2.155, 10.82], [0.879, 10.156, 13.135], [3.758, 0.02, 19.802], [4.812, 7.49, 15.302], [1.073, 6.41, 16.055], [10.073, 7.147, 14.428]]}, "structure_after_r2SCAN": {"cell_angstrom": [10.5, 10.5, 29.0], "elements": "Si O Si Si Si O O Si O O Si O O O O O Si O Si O O O O Si O Si Si O O O O Si O O O Si Si Si O O O Si Si Si Si O Si O O O O O O Si O O Si O O O O O O O O O Si O O Si O O Hf Hf O O O O Hf O Hf O O O O O O O Hf O O O O Hf Hf O O O Hf Hf O O Hf Hf O O O Hf O O O O O O O Hf Hf O Hf O O O O O O O O Hf O Hf O Hf Hf O O Hf O Hf O Hf O Hf Hf O Sr Sr O O O O Sr Li Li Sr O O Sr Sr O", "tags": "000101000001100001110101011000110100001110110110101011000011010011101011212221211122111211212222122122212211221122212211112211121211211221221111111111111111111", "positions_angstrom": [[4.517, 4.554, 6.339], [3.075, 4.313, 7.032], [4.161, 9.939, 6.356], [6.682, 9.514, 12.477], [8.043, 7.101, 6.422], [4.474, 0.516, 10.313], [4.951, 3.144, 5.683], [3.866, 0.668, 8.837], [1.1, 3.578, 8.699], [8.564, 9.489, 8.788], [5.426, 1.963, 6.7], [9.042, 1.01, 10.818], [8.806, 2.524, 12.963], [9.339, 2.092, 8.427], [1.422, 2.11, 6.592], [8.844, 5.83, 5.825], [1.598, 0.598, 7.173], [5.107, 9.123, 12.042], [3.891, 10.04, 11.534], [7.636, 9.422, 11.117], [9.036, 8.365, 6.484], [2.006, 1.389, 14.586], [6.899, 2.22, 7.265], [7.496, 6.643, 13.005], [2.257, 0.732, 8.651], [5.306, 5.327, 11.268], [8.953, 9.94, 10.33], [7.51, 6.721, 7.919], [4.508, 1.939, 8.054], [8.569, 0.456, 6.53], [0.756, 7.525, 11.927], [1.099, 9.022, 11.619], [5.689, 4.797, 7.446], [2.806, 3.547, 13.43], [2.621, 10.382, 6.137], [6.006, 6.187, 8.218], [9.541, 4.578, 6.541], [8.461, 1.982, 7.046], [6.131, 6.422, 12.151], [5.607, 5.886, 9.742], [10.466, 9.449, 10.543], [9.264, 9.726, 7.32], [2.589, 2.982, 14.97], [10.478, 6.384, 12.787], [1.624, 3.633, 7.146], [2.616, 9.185, 11.005], [1.806, 0.937, 13.036], [5.227, 0.574, 5.885], [5.923, 3.896, 11.628], [0.638, 4.596, 6.282], [0.813, 1.859, 12.131], [5.017, 7.252, 7.497], [1.058, 5.17, 12.529], [2.683, 5.104, 12.906], [9.304, 4.631, 8.174], [4.519, 5.859, 5.348], [5.155, 7.275, 5.871], [0.322, 10.137, 7.365], [7.291, 5.912, 14.416], [6.573, 0.513, 12.986], [6.736, 7.377, 5.487], [8.899, 6.287, 12.22], [4.384, 8.617, 5.45], [4.37, 9.854, 7.996], [3.32, 0.688, 12.514], [9.764, 3.44, 10.633], [9.765, 2.227, 11.754], [8.979, 3.137, 6.024], [3.7, 5.345, 11.616], [10.008, 3.449, 9.059], [1.282, 3.55, 15.732], [7.29, 8.275, 13.37], [4.436, 2.44, 21.841], [2.707, 6.1, 19.202], [9.679, 1.029, 21.356], [4.438, 1.068, 23.316], [2.689, 3.558, 21.539], [7.621, 2.266, 16.063], [0.937, 2.443, 21.837], [5.544, 1.732, 17.519], [5.956, 0.911, 19.3], [9.916, 2.012, 17.634], [6.185, 1.029, 21.355], [4.434, 6.327, 23.286], [4.87, 9.44, 15.946], [0.99, 7.456, 19.697], [2.72, 9.914, 17.723], [2.691, 8.814, 21.527], [6.225, 5.995, 19.086], [2.761, 7.42, 17.595], [7.937, 3.888, 23.36], [2.666, 4.728, 17.614], [4.433, 3.885, 23.362], [0.94, 7.698, 21.808], [6.185, 5.036, 22.925], [9.685, 3.555, 21.545], [1.005, -0.267, 19.524], [4.442, 9.124, 23.346], [9.69, -0.227, 22.933], [0.84, 8.826, 18.004], [6.184, 3.556, 21.549], [0.939, 3.888, 23.354], [7.939, 7.694, 21.812], [4.346, 3.456, 17.815], [0.936, 6.328, 23.279], [6.182, 6.283, 21.333], [4.417, 2.263, 19.689], [9.668, 6.032, 19.162], [6.194, 8.812, 21.53], [2.689, 6.287, 21.329], [9.395, 9.708, 18.302], [6.23, 4.368, 17.498], [7.934, 1.07, 23.317], [0.941, 9.125, 23.346], [0.939, 1.069, 23.306], [9.821, 0.844, 19.27], [4.441, 7.695, 21.809], [7.934, 6.328, 23.288], [8.047, 3.348, 17.791], [4.43, 7.46, 19.669], [7.941, 4.808, 19.315], [7.879, 1.92, 19.432], [9.681, 6.284, 21.33], [7.943, 9.125, 23.351], [4.47, 4.933, 19.31], [0.92, 4.926, 19.383], [6.507, 9.913, 18.028], [2.688, 5.036, 22.918], [7.929, 7.33, 19.637], [7.934, 2.442, 21.842], [0.939, 2.239, 19.702], [6.349, 0.298, 16.208], [9.686, 5.036, 22.92], [11.078, 9.409, 16.102], [10.173, 7.127, 17.541], [6.192, -0.226, 22.934], [2.692, 1.031, 21.354], [0.981, 3.453, 17.958], [9.689, 8.813, 21.528], [2.692, -0.226, 22.931], [3.101, 6.099, 14.096], [2.692, 0.811, 19.239], [4.429, 8.722, 18.015], [5.849, 7.205, 17.483], [8.908, 7.991, 15.733], [6.811, 3.482, 14.194], [9.671, 4.526, 17.504], [4.038, 3.137, 15.664], [2.617, 2.154, 17.752], [7.931, 10.074, 15.472], [9.762, 1.083, 15.402], [7.862, 8.777, 18.574], [2.303, -0.284, 15.933], [6.648, 1.856, 10.982], [1.062, 9.974, 12.953], [4.417, -0.354, 19.528], [5.12, 7.08, 15.13], [1.407, 6.096, 15.908], [10.323, 6.77, 14.302]]}, "run_times": ["melt and quench of 2 cells with the learned potential PET-MAD, 64 runs (159 atoms): 2,457 to 6,247 s each on 4 vCPUs (AMD EPYC, Intel Xeon).", "r²SCAN relaxation, 128 runs (159 atoms): 148 to 805 s each on 16 vCPUs (AMD EPYC, Intel Xeon).", "HSE06 single point, 4 runs (159 atoms): 485 to 818 s each on 16 vCPUs (AMD EPYC, Intel Xeon)."]}